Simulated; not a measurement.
{"formula": "ScAu", "space_group": "Pm-3m", "property": "relaxed structure and ground state", "method": {"name": "r²SCAN+rVV10", "program": "dft", "spin_orbit_shift_from": {"band gap": "r²SCAN+rVV10+SOC", "formation energy": "r²SCAN+rVV10+SOC"}, "in_general": "The crystal is relaxed with density functional theory in a plane-wave PAW code, using r²SCAN+rVV10, with spin. That is r²SCAN, a meta-GGA functional, with the nonlocal rVV10 term for dispersion forces. DFT starts from a learned potential's guess (PET-MAD or PET-OMat) where that lies near the starting structure, and from the starting structure too where the guess goes far. A few collinear magnetic orders are tried wherever a moment survives, and the relaxation keeps the starting symmetry unless such an order lowers it. All this is at 0 K, for perfectly ordered crystals, without zero-point energy, spin–orbit coupling or a Hubbard U."}, "structure": {"cell": {"a": 3.37}, "sites": [["Sc", "1a", 0, 0, 0], ["Au", "1b", 0.5, 0.5, 0.5]], "relaxed_in": "r²SCAN+rVV10", "starting_structure": "a measured one from the Crystallography Open Database", "before_relaxation": {"space_group": "Pm-3m", "cell": {"a": 3.37}, "sites": [["Sc", "1a", 0, 0, 0], ["Au", "1b", 0.5, 0.5, 0.5]]}}, "values": {"volume_Å3_per_atom": 19.13, "density_g_per_cm3": 10.5, "formation_energy_eV_per_atom": -0.847, "cohesive_energy_eV_per_atom": 4.86, "band_gap_eV": 0.0, "formation_energy_with_spin_orbit_eV_per_atom": -0.879, "band_gap_with_spin_orbit_eV": 0.0, "magnetic_order": "none"}, "measured": ["Measured at an unlisted temperature: a = 3.370 Å (Transactions of the Metallurgical Society of AIME 224, 1082, 1962; COD 1510291). The relaxed volume is the same."], "notes_on_the_results": {"notes": ["Relaxed ScAu: space group Pm-3m, 2 atoms in the primitive cell, 19.13 Å³ per atom, 10.50 g/cm³", "Neighbours: Sc has 8 Au at 2.92 Å and 6 Sc at 3.37 Å. Au has 8 Sc at 2.92 Å and 6 Au at 3.37 Å.", "Formation energy: −0.847 eV per atom, from hcp Sc (space group P6_3/mmc, ferromagnetic in r²SCAN+rVV10, unlike the real metal; the moments lower it by about 40 meV per atom) and fcc Au (space group Fm-3m).", "Magnetism: no moments. No lower state came from starting with parallel or opposed spins.", "Band gap (r²SCAN+rVV10): none, so it is a metal. The density of states at the Fermi level, averaged over about 0.1 eV, is 0.58 per eV per atom.", "In r²SCAN+rVV10 it is a metal with spin–orbit coupling and without it. The coupling raises the density of states at the Fermi level by 0.04 per eV per atom, to 0.62.", "In r²SCAN+rVV10 the coupling lowers the formation energy by 0.032 eV per atom, to −0.879."]}, "run_times": {"this_calculation": ["r²SCAN+rVV10 single point, 10 runs: from 1 s (2 atoms, 1,372 k-points, light settings) to 10 s (4 atoms, 1,024 k-points, spin-polarised, light settings) on 4 vCPUs (AMD EPYC), summing to 38 s.", "r²SCAN+rVV10 relaxation, 2 runs (2 atoms): 9 s (2,916 k-points, 5 steps) and 10 s (5,488 k-points, 4 steps) on 4 vCPUs (AMD EPYC).", "r²SCAN+rVV10 single point with band energies (2 atoms, 1,024 k-points, bands at 190 k-points): 3 s on 4 vCPUs (AMD EPYC).", "r²SCAN+rVV10 single point with density of states (2 atoms, 3,456 k-points): 3 s on 4 vCPUs (AMD EPYC).", "r²SCAN+rVV10+SOC single point with density of states (2 atoms, 3,456 k-points): 16 s on 4 vCPUs (AMD EPYC).", "Together these used 5.3 vCPU-minutes."]}}